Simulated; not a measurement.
{"formula": "GeSe2", "space_group": "Ibam", "property": "surface energy and band edges", "of": {"face": "(0 1 0)", "termination": "Se, with Ge at 1.20 Å beneath it as cut"}, "method": {"name": "r²SCAN+rVV10 on a slab, with HSE06 for the band edges that are marked so", "program": "dft", "known_error": "In our tests on ten faces, ionisation energies were on average 0.4 eV off in HSE06 and 0.8 in r²SCAN, and up to 1.1 and 1.7 too low (MgO), and seven faces' affinities 0.3 and 0.4 eV off on average, and up to 0.9 and 1.2; the surface energy is untested."}, "notes": ["Layers, chains or molecules can stay where the learned potential left them, with forces under the limit, so the outer atoms' moves are unsure.", "The cut breaks no bond between nearest neighbours.", "The slab is bare and stoichiometric. A learned potential (PET-OMat) chose its cut and starting positions, from which r²SCAN+rVV10 relaxed it, with its middle held. A reconstruction may have been missed.", "The remaining notes are on the crystal's structure and ground state.", "The gap in r²SCAN+rVV10 is typically 20 to 30% too narrow, by our tests."], "caution": "The crystal's structure or ground state is in some doubt; see the notes after the results.", "values": {"surface_energy_J_per_m2": 0.14, "ionisation_energy_eV": 6.02, "electron_affinity_eV": 4.87, "ionisation_energy_hse06_eV": 6.35, "electron_affinity_hse06_eV": 4.56, "gap_at_face_eV": 1.15, "tensile_surface_stress_averaged_over_directions_N_per_m": 0.0, "outer_atoms_move_out_from_slab_middle_A": {"Se": 0.09}}, "structure": {"cell": {"a": 6.254, "b": 9.082, "c": 6.135}, "sites": [["Ge", "4a", 0, 0, 0.25], ["Se", "8j", 0.2165, 0.1319, 0]], "relaxed_in": "r²SCAN+rVV10", "starting_structure": "a calculated one from the Alexandria database", "slab": {"atoms": 36, "thickness_A": 27.2, "surface_cell": {"a": 6.13, "b": 6.25, "gamma": 90.0}}}, "ground_state": {"method": "r²SCAN+rVV10", "program": "dft", "energy_above_hull_meV_per_atom": 40, "magnetic_order": "none"}, "notes_on_the_results": {"notes": ["The remaining notes are on the crystal's structure and ground state.", "The crystal lies 40 meV per atom above another structure of this formula, one from the Materials Project in space group I-42d, whose strongest bonds, judged by their lengths, form a three-dimensional network."]}, "run_times": {"this_property": ["The learned potential PET-OMat, first guess at the structure, which DFT may not use (6 atoms): 12 s on 4 vCPUs (AMD EPYC).", "The learned potential PET-OMat, screening and relaxations of candidate slabs, 3 runs (at most 128 atoms): from 31 s (1 face) to 3.0 min (13 faces) on 16 vCPUs, summing to 4.3 min.", "r²SCAN+rVV10 relaxation in a fixed cell, 6 runs (cell with vacuum): from 14 s (18 atoms, 9 k-points, 4 steps) to 27 s (42 atoms, 6 k-points, 2 steps) on 16 vCPUs (Intel Xeon), summing to 1.8 min.", "r²SCAN+rVV10 single point, 8 runs: from 10 s (6 atoms, 96 k-points) to 49 s (24 atoms, 16 k-points, cell with vacuum) on 4 vCPUs (Intel Xeon), summing to 3.5 min.", "r²SCAN+rVV10 single point, 4 runs (cell with vacuum): from 17 s (30 atoms, 12 k-points) to 32 s (42 atoms, 12 k-points) on 16 vCPUs (Intel Xeon), summing to 95 s.", "r²SCAN+rVV10 single point with band energies, 3 runs (cell with vacuum): from 24 s (24 atoms, 16 k-points, bands at 13 k-points) to 53 s (36 atoms, 16 k-points, bands at 16 k-points) on 16 vCPUs (Intel Xeon), summing to 2.1 min.", "r²SCAN+rVV10 single point with band energies, 2 runs (6 atoms, bands at 1 k-point): 6 s (48 k-points) and 7 s (108 k-points) on 4 vCPUs (Intel Xeon).", "HSE06 single point with band energies (6 atoms, 108 k-points, bands at 1 k-point): 27 s on 16 vCPUs (Intel Xeon).", "HSE06 single point, 3 runs (4 k-points, cell with vacuum): from 34 s (18 atoms) to 84 s (30 atoms) on 16 vCPUs (Intel Xeon), summing to 2.8 min.", "Together these used 3.7 vCPU-hours.", "These runs were for 3 cuts of its faces together."]}}